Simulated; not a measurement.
{"what": "The least recoil energy that knocks MoS off a surface, as in sputtering and in the ion step of plasma atomic layer etching", "surface": "bare Mo(110), then modified (added S: 1 in the cell, or 1.2 per nm²)", "kick": "It's given to the group MoS, led by its Mo, with ligands that it shared with its neighbours, along the outward normal. All its atoms get the same velocity, whereas a real collision usually hits one. Of a recoil of the Mo alone, only 75% would be the motion of the group as a whole, so its threshold could be quite different.", "series": "Other records change the material, its ending, the modifier, its coverage, the kicked atoms or the angle.", "method": "Born–Oppenheimer molecular dynamics in plane-wave PAW DFT, with r²SCAN in VASP, a cutoff of 400 eV and no dipole correction. It has a shifted 2×2 mesh, Gaussian smearing of 0.2 eV, whose free energy it follows, and the PAW files Mo and S.", "search": "The kicked atoms are given one common velocity, and the rest start still, at 0 K. Velocity Verlet moves them on VASP's forces, with no thermostat and a time step that keeps each move under about 0.1 Å. As bonds stretch, the electrons are solved again from spin-polarised starts, and a lower state is taken. A trial near the threshold then goes back to about where that state became the lower. The energy that it still gains is added to the outward motion of the kicked atoms and their ligands. A trial ends once the leading atom has turned back, or has come clear, with whatever it carries, by 2.5 Å more than the covalent radii's sum and at least 4 Å, or by 0.8 Å less once it's over the whole slab and pulled by under 0.2 eV/Å. One that does neither in 1.6 ps or 700 steps, or that nears the slab's next image, counts as not leaving. One that is clear counts as leaving if it has energy to spare. That is its kinetic energy along the normal, less the binding that remains and the numerical drift of the total energy, of which a hot molecule, or one with atoms that weren't kicked, is charged only its rise's share. The binding comes from the slab and the fragment calculated apart, each neutral and as it stands. Kicks are tried until one that takes it off and one that doesn't lie within 6%. That assumes that a stronger kick never does less, which can fail where the atom runs into others or can take them with it. Where that seemed likely, a weaker kick was tried too.", "limits": "This is one site and one direction, and counts only the first flight. What leaves is taken to be neutral, and the electrons stay in their lowest state that was found. Their total spin is free to change, which a real flight may be too quick for, and would then cost more. There are no vibrations, which would spread the threshold, and no spin–orbit coupling, which would lower it for a heavy open-shell atom. It isn't the ion energy at which sputtering begins, since an ion passes on only part of its energy, and that has to be turned outwards.", "check_against_measurements": "Three thresholds in r²SCAN were checked against electron-beam damage. A threshold's largest part is the energy to free an atom, which was checked by 24 elements' cohesive energies, without zero-point or spin–orbit terms. In r²SCAN those are a mean of 0.36 eV (6%) off, and the differences between elements 0.51 eV (25%), of which 94% have the right sign. The three thresholds meet the marks that were set beforehand, but those differences miss theirs, of 20%, so a comparison between elemental solids is rough. Mo's own cohesive energy is 5.70 eV, 16.5% under the measured one (Kittel, 2005). Its bonds to other elements weren't checked.", "slab": "Mo₆₀S, over 84 Å². The slab was cut from the bulk crystal, with 5 atomic layers. The lowest 2 are held at the bulk's places. The modified layer is the lowest, in r²SCAN+rVV10 in our DFT code, of those that learned potentials proposed after 6,102 trial structures. A plasma leaves a layer that is less ordered, and often thicker. Its lattice is r²SCAN+rVV10's, from our DFT code. Its free atoms were relaxed in r²SCAN in VASP, to a largest force of 0.03 eV/Å.", "threshold_in_r²SCAN": {"eV": 10.6, "between_eV": [10.42, 10.77], "found": "as the middle of those two kicks, to within 1.7%", "the_Mo_leaves_just_above_it_as": "Mo"}, "the_kicked_atoms": {"about": "In r²SCAN, before the kick. Bonds are judged by distance, up to 1.25 times the covalent radii's sum, but none is counted between a compound's cations, and only one for an H on a non-metal. Bader's charges scatter by about 0.1 e between like atoms.", "kicked_mass_Da": 128.0, "depth_of_the_Mo_under_the_highest_atom_Å": 1.66, "bonds_to_the_rest_Å": {"Mo–Mo": [2.68, 2.69, 2.73, 2.74, 2.75, 2.76, 3.12, 3.12, 3.14, 3.15], "S–Mo": [2.39, 2.39, 2.77]}, "bonds_within_the_group_Å": {"Mo–S": [2.75]}, "Bader_charges_e": {"the_kicked_Mo": 0.12, "the_whole_group": -0.71, "mean_of_the_atoms_that_hold_it": {"Mo": 0.04}}}, "frozen_removal_energy": {"about": "The energy to take the kicked atoms far away with every atom frozen, theirs and the slab's, as single points on the r²SCAN structure. The slab and the free atoms are each neutral, and each the lowest that a few starting spins led to. The other methods start from r²SCAN's electronic states, and only rVV10 has long-range dispersion. Nothing relaxes, so it's more than a desorption energy.", "eV": {"r²SCAN": 11.34, "r²SCAN+rVV10": 11.89, "PBEsol": 12.96, "RPBE": 10.4}, "the_methods": "agree that it costs energy", "spread_eV": 2.56, "spread_%_of_r²SCAN's": 22.6, "moments_in_r²SCAN_μB": {"free MoS": 4, "the slab that is left": 0.0}}, "trials_in_r²SCAN": [{"kick_eV": 8.857, "outcome": "the Mo turned back", "after_fs": 206, "steps_calculated": 62, "highest_rise_of_the_group's_centre_Å": 2.45, "gained_by_changes_of_spin_state_eV": 0.02, "drift_of_the_total_energy_%_of_the_kick": -0.2}, {"kick_eV": 10.42, "outcome": "the Mo turned back", "after_fs": 378, "steps_calculated": 106, "highest_rise_of_the_group's_centre_Å": 4.43, "gained_by_changes_of_spin_state_eV": 0.03, "drift_of_the_total_energy_%_of_the_kick": -0.1}, {"kick_eV": 10.77, "outcome": "Mo leaves", "kicked_atoms_that_the_Mo_left_behind": ["S"], "after_fs": 254, "steps_calculated": 77, "highest_rise_of_the_group's_centre_Å": 4.7, "kinetic_energy_along_the_normal_eV": 0.3, "binding_that_remains_eV": 0.16, "spare_eV": 0.15, "gained_by_changes_of_spin_state_eV": 0.01, "drift_of_the_total_energy_%_of_the_kick": -0.1}, {"kick_eV": 11.14, "outcome": "Mo leaves", "kicked_atoms_that_the_Mo_left_behind": ["S"], "after_fs": 225, "steps_calculated": 71, "highest_rise_of_the_group's_centre_Å": 4.71, "kinetic_energy_along_the_normal_eV": 0.54, "binding_that_remains_eV": 0.15, "spare_eV": 0.37, "gained_by_changes_of_spin_state_eV": 0.01, "drift_of_the_total_energy_%_of_the_kick": 0.1}, {"kick_eV": 11.91, "outcome": "Mo leaves", "kicked_atoms_that_the_Mo_left_behind": ["S"], "after_fs": 244, "steps_calculated": 79, "highest_rise_of_the_group's_centre_Å": 5.33, "kinetic_energy_along_the_normal_eV": 0.6, "binding_that_remains_eV": 0.08, "spare_eV": 0.52, "gained_by_changes_of_spin_state_eV": 0.02, "drift_of_the_total_energy_%_of_the_kick": 0.0}, {"kick_eV": 12.56, "outcome": "Mo leaves", "kicked_atoms_that_the_Mo_left_behind": ["S"], "after_fs": 238, "steps_calculated": 85, "highest_rise_of_the_group's_centre_Å": 5.56, "kinetic_energy_along_the_normal_eV": 0.73, "binding_that_remains_eV": 0.1, "spare_eV": 0.63, "gained_by_changes_of_spin_state_eV": 0.02, "drift_of_the_total_energy_%_of_the_kick": 0.0}, {"kick_eV": 16.18, "outcome": "MoS leaves", "after_fs": 144, "steps_calculated": 64, "highest_rise_of_the_group's_centre_Å": 4.79, "kinetic_energy_along_the_normal_eV": 4.46, "binding_that_remains_eV": 0.17, "spare_eV": 4.28, "gained_by_changes_of_spin_state_eV": 0.02, "drift_of_the_total_energy_%_of_the_kick": 0.0}], "the_slowest_flight_that_left": {"about": "In r²SCAN, after the kick of 10.77 eV. The rise, the kinetic energy and the pull are along the normal, for the centre of mass of the kicked atoms with any ligands that hung on them, less any that have broken away. Their moment is that within the PAW spheres, which hold only part of it.", "columns": ["fs", "rise_Å", "kinetic_energy_eV", "the_cell's_potential_energy_eV", "pull_back_eV_per_Å", "moment_μB"], "rows": [[14.31, 0.56, 8.92, 1.76, 5.07, 0.0], [28.76, 1.05, 6.41, 3.67, 5.04, 1.61], [47.12, 1.56, 4.17, 5.1, 3.68, 2.47], [69.28, 2.05, 2.51, 6.64, 3.39, 2.82], [101.69, 2.53, 0.65, 8.18, 4.3, 3.98], [169.54, 3.04, 0.74, 7.83, 1.81, 4.51], [173.78, 3.99, 0.54, 8.02, 0.57, 4.5], [178.03, 4.03, 0.52, 8.22, 0.53, 4.51], [233.24, 4.53, 0.34, 9.06, 0.25, 4.55]], "hardest_pull_eV_per_Å": 5.31, "at_a_rise_of_Å": 0.81, "as_Mo_comes_clear": {"angle_from_the_normal_deg": 7, "kinetic_energy_of_its_sideways_motion_eV": 0.0, "kinetic_energy_of_the_slab_eV": 1.96, "largest_move_of_an_atom_of_the_slab_Å": 0.81}}, "tests_of_the_method": {"The frozen removal energy in r²SCAN on a shifted 4×4 mesh": {"eV": 11.38, "difference_eV": 0.04, "difference_%": 0.3}}, "structure": {"about": "In Å, with atoms counted from 0.", "cell": [[10.428, 0.0, 0.0], [-3.792, 8.044, 0.0], [0.0, 0.0, 24.5]], "symbols": ["Mo", "Mo", "Mo", "Mo", "Mo", "Mo", "Mo", "Mo", "Mo", "Mo", "Mo", "Mo", "Mo", "Mo", "Mo", "Mo", "Mo", "Mo", "Mo", "Mo", "Mo", "Mo", "Mo", "Mo", "Mo", "Mo", "Mo", "Mo", "Mo", "Mo", "Mo", "Mo", "Mo", "Mo", "Mo", "Mo", "Mo", "Mo", "Mo", "Mo", "Mo", "Mo", "Mo", "Mo", "Mo", "Mo", "Mo", "Mo", "Mo", "Mo", "Mo", "Mo", "Mo", "Mo", "Mo", "Mo", "Mo", "Mo", "Mo", "Mo", "S"], "positions": [[-0.474, 4.692, 2.0], [0.0, 7.373, 2.0], [1.422, 0.67, 2.0], [1.896, 3.352, 2.0], [2.37, 6.033, 2.0], [4.266, 2.011, 2.0], [4.74, 4.692, 2.0], [5.214, 7.373, 2.0], [6.636, 0.67, 2.0], [7.11, 3.352, 2.0], [-2.844, 6.033, 2.0], [-0.948, 2.011, 2.0], [0.948, 5.362, 4.223], [5.214, 0.0, 4.223], [2.844, 1.341, 4.223], [3.318, 4.022, 4.223], [3.792, 6.703, 4.223], [5.688, 2.681, 4.223], [6.162, 5.362, 4.223], [0.0, 0.0, 4.223], [8.058, 1.341, 4.223], [-1.896, 4.022, 4.223], [-1.422, 6.703, 4.223], [0.474, 2.681, 4.223], [2.374, 6.029, 6.435], [6.639, 0.672, 6.452], [4.264, 2.019, 6.433], [4.742, 4.694, 6.459], [3.785, 6.713, 8.709], [8.058, 1.341, 8.683], [5.693, 2.673, 8.712], [6.162, 5.362, 8.724], [5.203, 7.392, 10.886], [-0.876, 2.047, 10.817], [7.12, 3.334, 10.886], [-2.857, 6.02, 10.805], [7.107, 3.355, 6.456], [11.373, -2.013, 6.459], [9.009, -0.673, 6.456], [9.476, 2.009, 6.451], [8.538, 4.012, 8.71], [12.781, -1.348, 8.684], [10.422, 0.009, 8.712], [10.935, 2.696, 8.638], [9.952, 4.697, 10.797], [3.802, -0.675, 10.757], [11.846, 0.681, 10.793], [1.885, 3.356, 10.757], [8.06, 8.706, 6.433], [12.322, 3.351, 6.45], [9.949, 4.696, 6.435], [10.429, 7.374, 6.45], [9.479, 9.384, 8.678], [13.762, 4.029, 8.684], [11.375, 5.363, 8.675], [11.815, 8.03, 8.638], [10.905, 10.044, 10.794], [4.753, 4.705, 10.805], [12.799, 6.028, 10.797], [2.771, 8.68, 10.817], [4.271, 9.375, 12.545]], "held_atoms": [0, 1, 2, 3, 4, 5, 6, 7, 8, 9, 10, 11, 12, 13, 14, 15, 16, 17, 18, 19, 20, 21, 22, 23], "kicked_atoms": [32, 60], "direction_of_the_kick": [0, 0, 1], "moves_of_over_0.2_Å_by_the_end_of_the_trial_at_10.77_eV": {"Mo 32": [0.09, -0.25, 4.7], "Mo 34": [-0.15, 0.28, 0.09], "Mo 45": [-0.12, -0.08, 0.16], "Mo 46": [0.21, 0.09, 0.1], "Mo 47": [0.13, 0.0, 0.17], "Mo 58": [-0.2, -0.17, 0.09], "S 60": [0.06, 0.81, 0.0]}}, "run_times": ["r²SCAN relaxation in VASP (61 atoms): 1,252 s on 32 vCPUs (Intel Xeon).", "single point in VASP (r²SCAN), 9 runs (59 to 61 atoms): 204 to 958 s each on 32 vCPUs (AMD EPYC, Intel Xeon).", "single points of a free atom or molecule in VASP, in several spin states (r²SCAN), 3 runs (1 to 2 atoms): 238 to 438 s each on 16 vCPUs (AMD EPYC).", "a leg of a r²SCAN trajectory in VASP, 16 runs (61 atoms): 1,789 to 10,660 s each on 32 vCPUs (AMD EPYC, Intel Xeon).", "single points in VASP (r²SCAN, r²SCAN+rVV10, PBEsol, RPBE), 2 runs (59 to 61 atoms): 324 to 374 s each on 32 vCPUs (Intel Xeon).", "single points of a free atom or molecule in VASP, in several spin states (r²SCAN, r²SCAN+rVV10, PBEsol, RPBE) (2 atoms): 554 s on 16 vCPUs (AMD EPYC).", "r²SCAN single point in VASP, with Bader's charges by critic2 (61 atoms): 206 s on 32 vCPUs (AMD EPYC)."]}